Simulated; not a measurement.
{"formula": "Sc2Te", "space_group": "Immm", "property": "plasma frequency and Fermi velocity", "method": {"name": "r²SCAN", "program": "The DFT code and BoltzTraP2 26.3.1", "known_error": "In our tests on 28 metals, its plasma frequencies missed the measured ones by 13% in the median and were mostly too high, most of all in the magnets Fe and FeSn, at 1.7 and 2.6 times the measured."}, "notes": ["BoltzTraP2 interpolated the bands from 1513 irreducible k-points. The sums over the Fermi surface are at 300 K, without spin–orbit coupling. The plasma frequency is Drude's, unscreened. All electrons are taken to have one mean free path λ, which isn't calculated. Correlations that make electrons heavier are left out.", "These are the figures of the magnetic order that is given, and can change much with that order.", "The remaining notes are on the crystal's structure and ground state.", "r²SCAN can give a metal moments that are too large, or that the real one lacks, and can choose the wrong order."], "caution": "The crystal's structure or ground state is in some doubt; see the notes after the results.", "values": {"plasma_frequency_eV": 2.12, "rms_fermi_velocity_1e5_m_per_s": 2.74, "resistivity_times_mean_free_path_1e-16_ohm_m2": 32.0, "lowest_plasma_frequency_eV": 1.64, "highest_plasma_frequency_eV": 2.66, "resistivity_times_mean_free_path_along_best_axis_1e-16_ohm_m2": 20.1, "resistivity_times_mean_free_path_along_worst_axis_1e-16_ohm_m2": 52.2}, "structure": {"cell": {"a": 3.748, "b": 5.947, "c": 13.01}, "sites": [["Sc", "4g", 0, 0.2584, 0], ["Sc", "4i", 0, 0, 0.3203], ["Te", "4j", 0.5, 0, 0.1439]], "relaxed_in": "r²SCAN", "starting_structure": "a calculated one from the Alexandria database"}, "ground_state": {"method": "r²SCAN", "program": "dft", "energy_above_hull_meV_per_atom": 54, "magnetic_order": "antiferromagnetic"}, "notes_on_the_results": {"notes": ["The plasma frequency is 2.66 eV along b, 1.93 along a and 1.64 along c, with a root mean square of 2.12. On their own k-mesh, these sums have 0.55 states per eV and atom at the Fermi level.", "The resistivity times λ is 20.1 × 10⁻¹⁶ Ω m² along b, 40.1 along a and 52.2 along c, with a harmonic mean of 32.0.", "The remaining notes are on the crystal's structure and ground state.", "The crystal's relaxation began in space group C2/m with 6 atoms in the primitive cell, and ended within 0.03 Å of the higher symmetry of space group Immm.", "The crystal lies 54 meV per atom above another structure of this formula, one from the Materials Project in space group Pnma."]}, "run_times": {"this_property": ["r²SCAN single point with band energies, 8 runs (12 atoms, 480 k-points, spin-polarised): from 46 s (bands at 88 k-points) to 1.9 min (bands at 320 k-points) on 16 vCPUs (AMD EPYC), summing to 10 min.", "BoltzTraP2, band interpolation and Boltzmann transport, 4 runs (12 atoms, 14 bands): from 3 s (88 irreducible k-points) to 13 s (1,513 irreducible k-points) on 4 vCPUs (AMD EPYC), summing to 24 s.", "Together these used 2.7 vCPU-hours."]}}